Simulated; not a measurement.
{"formula": "TaMo2Si6", "space_group": "C222", "property": "Bader charges", "method": {"name": "r²SCAN, with Bader's analysis of the density", "program": "our DFT code", "known_error": "In our tests on over 100 crystals, our DFT code's and VASP's mean charges of an element differed by 0.01 e in the median, and by about 0.3 e at most, in perchlorates, where our DFT code's match a calculation with all the electrons."}, "notes": ["Sites are numbered by element in the order of the structure's list, and are given only where an element's atoms differ by 0.05 e or more.", "A Bader charge is not an oxidation state: in a salt it's usually smaller, and in an alloy it also counts how the atoms share the space.", "Our own script averages the atoms' charges, and gives any maximum of the density on a bond between two like atoms of a non-metal or metalloid to those atoms.", "Electrons between the atoms, as in an electride, count as an atom's unless the density has a maximum there.", "The values leave out spin–orbit coupling."], "values": {"mean_charges_e": {"Ta": 0.89, "Mo": 0.25, "Si": -0.23}, "charges_of_unlike_sites_e": {"Si1": -0.27, "Si2": -0.21}, "mean_basin_volumes_Å3": {"Ta": 13.4, "Mo": 14.4, "Si": 13.5}}, "structure": {"cell": {"a": 4.678, "b": 8.047, "c": 6.533}, "sites": [["Ta", "2a", 0, 0, 0], ["Mo", "4k", 0.25, 0.25, 0.6652], ["Si", "4g", 0, 0.3374, 0], ["Si", "8l", 0.2415, 0.418, 0.3348]], "relaxed_in": "r²SCAN", "starting_structure": "a calculated one from the Alexandria database"}, "ground_state": {"method": "r²SCAN", "program": "our DFT code", "energy_above_hull_meV_per_atom": 39, "magnetic_order": "none"}, "run_times": {"this_property": ["Our DFT code, r²SCAN single point with Bader charges (9 atoms, 756 k-points): 43 s on 4 vCPUs (AMD EPYC)."]}}